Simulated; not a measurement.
{"formula": "SmPO4", "space_group": "P6_422", "property": "lattice thermal conductivity", "of": {"temperature_K": 300}, "method": {"name": "the phonons' Boltzmann equation with three-phonon, four-phonon and isotope scattering, and wave-like tunnelling between branches, on forces from r²SCAN", "program": "Our DFT code, phono3py 4.13 and FourPhonon 1.3, with our own scripts for the force constants", "known_error": "In our test of r²SCAN near 300 K on 44 crystals that are bonded in three dimensions, it lay typically 13% above single crystals' measured values and 50% above polycrystals', and one in ten was off by a factor of 2."}, "notes": ["The conductivity is a mean over directions, for the perfect lattice as it is at 0 K, whether or not that survives to this temperature.", "The force constants were fitted to the forces in 78 randomly displaced supercells, with Born charges found by perturbation theory in our DFT code with r²SCAN.", "The strongest bonds set the cubic forces' share, which says little of a loosely held atom.", "The carriers' medians are weighted by the heat that each mode carries, and that of the free path needn't be the product of the other two. These medians follow whichever modes still carry the heat, so more scattering can raise them.", "Branches are counted from the lowest at each wavevector.", "The phonons' mesh has 441 wavevectors, and a listed mode's share of the heat is that of all its equivalent wavevectors together. The modes nearest Γ also stand for the longer waves that the mesh misses, so their shares, and those of the lowest frequencies, depend on the mesh.", "Tunnelling between branches is in the conductivity, and is left out of the shares of the heat and of the medians.", "The 4f levels of Sm, which scatter phonons and hold heat in a real crystal, are left out.", "Wavevectors q are in the reciprocal axes of the conventional cell.", "Our tests of these vibrations against measurement had no crystal with a partly filled 4f shell in the core.", "The remaining notes are on the crystal's structure and ground state.", "A real form can lie above another if it is made at high pressure or temperature. DFT can also misrank two forms, as r²SCAN puts rutile above anatase, and hcp Co above bcc.", "Sm is calculated as trivalent, with its 4f electrons held in the core, so their moment and levels are left out. Its PAW file is pslibrary's, regenerated with an added f projector that was set by agreement with VASP.", "Sm's empty 4f level may really lie below the conduction band, and narrow the gap.", "The gap in r²SCAN is usually too narrow, unless a real 4f level lies inside it."], "caution": "Some of these results are doubtful; see the notes after them.", "values": {"conductivity_W_per_m_K": 4.4, "conductivity_by_axis_W_per_m_K": {"a": 3.5, "b": 3.5, "c": 6.1}, "isotopically_pure_conductivity_W_per_m_K": 4.4, "conductivity_in_100_nm_grains_W_per_m_K": 3.2, "conductivity_by_axis_within_one_100_nm_grain_W_per_m_K": {"a": 2.6, "b": 2.6, "c": 4.4}, "frequency_below_which_heat_is_carried_in_100_nm_grains_cm-1": {"50%": 64, "90%": 242}, "percent_of_heat_by_the_lowest_three_branches_in_100_nm_grains": 61, "lattice_thermal_diffusivity_mm2_per_s": 2.4, "isochoric_heat_capacity_MJ_per_m3_K": 1.86, "heat_carriers": {"median_free_path_nm": 29, "median_speed_km_per_s": 3.0, "median_lifetime_ps": 7.7, "percent_of_heat_capacity_that_carries_half_the_heat": 1.6}, "frequency_below_which_heat_is_carried_cm-1": {"50%": 57, "90%": 172}, "percent_of_heat_by_frequency_cm-1": {"0 to 50": 42, "50 to 100": 39, "100 to 150": 7, "150 to 200": 3, "200 to 250": 1, "250 to 300": 1, "300 to 350": 0, "350 to 400": 1, "400 to 450": 1, "over 450": 5}, "percent_of_heat_by_branch": {"1": 28, "2": 28, "3": 10, "4": 15, "5": 1, "6": 1, "7 to 54": 16}, "modes_that_carry_the_most_heat": [{"branch": 2, "at": "q = (1/7, 0, 0)", "equivalent_wavevectors": 6, "frequency_cm-1": 25, "speed_km_per_s": 3.1, "lifetime_ps": 80, "percent_of_heat": 7.4}, {"branch": 4, "at": "q = (1/7, 0, 1/9)", "equivalent_wavevectors": 12, "frequency_cm-1": 60, "speed_km_per_s": 5.7, "lifetime_ps": 7.7, "percent_of_heat": 4.5}, {"branch": 2, "at": "q = (1/7, 0, 1/9)", "equivalent_wavevectors": 12, "frequency_cm-1": 39, "speed_km_per_s": 3.8, "lifetime_ps": 14, "percent_of_heat": 3.4}, {"branch": 1, "at": "q = (0, 0, 1/9)", "equivalent_wavevectors": 2, "frequency_cm-1": 17, "speed_km_per_s": 3.2, "lifetime_ps": 130, "percent_of_heat": 3.3}, {"branch": 4, "at": "q = (1/7, 0, 0)", "equivalent_wavevectors": 6, "frequency_cm-1": 48, "speed_km_per_s": 5.8, "lifetime_ps": 9.3, "percent_of_heat": 3.1}, {"branch": 1, "at": "q = (2/7, 1/7, 1/9)", "equivalent_wavevectors": 24, "frequency_cm-1": 48, "speed_km_per_s": 4.0, "lifetime_ps": 7.5, "percent_of_heat": 2.8}, {"branch": 2, "at": "q = (0, 0, 1/9)", "equivalent_wavevectors": 2, "frequency_cm-1": 20, "speed_km_per_s": 3.0, "lifetime_ps": 120, "percent_of_heat": 2.8}, {"branch": 1, "at": "q = (2/7, 1/7, 2/9)", "equivalent_wavevectors": 24, "frequency_cm-1": 56, "speed_km_per_s": 3.2, "lifetime_ps": 8.0, "percent_of_heat": 1.9}], "heat_capacity_weighted_anharmonic_linewidth_percent_of_frequency": 1.7, "cubic_forces_at_classical_thermal_displacements_percent_of_harmonic": 12, "four_phonon_percent_of_heat_carrying_phonons_scattering": 8, "tunnelling_percent_of_conductivity": 5}, "measured": ["Measured on SmPO4 (P21/c): thermal conductivity 2.87 W/(m K) (polycrystal, 298 K, from thermal diffusivity).", "Measured on SmPO4 (P21/c): thermal conductivity 3.9 W/(m K) (polycrystal, 323 K)."], "structure": {"cell": {"a": 7.033, "c": 6.299}, "sites": [["Sm", "3c", 0.5, 0, 0], ["P", "3d", 0.5, 0, 0.5], ["O", "12k", 0.1382, 0.4454, 0.6832]], "relaxed_in": "r²SCAN", "starting_structure": "a measured one from the Crystallography Open Database"}, "ground_state": {"method": "r²SCAN", "program": "our DFT code", "energy_above_hull_meV_per_atom": 28, "magnetic_order_without_4f_moments": "none"}, "notes_on_the_results": {"notes": ["The conductivity would be 9% higher without four-phonon scattering, and 2% lower in the relaxation-time approximation.", "Our own correction for the longest sound waves, which phono3py's mesh samples poorly, gives 11% of the conductivity.", "The grains' walls are taken to scatter every phonon. The conductivity in grains includes 0.23 W/(m K) of tunnelling, which was calculated again with the walls' scattering added to the modes' widths. The values by axis within one grain include tunnelling.", "Tunnelling isn't calculated again for the mean values without four-phonon scattering and with one isotope of each element, but is held at 0.23 W/(m K).", "By the fitted force constants, the lowest optical mode at Γ is 26 cm⁻¹, moving the atoms mostly perpendicular to c, with 40% of its kinetic energy on O, 39% on Sm and 21% on P; and the lowest mode of the waves that double the cell, at M, is 21 cm⁻¹, moving the atoms mostly perpendicular to c, with 54% of its kinetic energy on Sm, 31% on O and 15% on P. Under 40 cm⁻¹ the fit can be off by tens of cm⁻¹, and can hide a weak instability. A mode can be low because its atoms are heavy, so these shares needn't show which atom is held most loosely.", "A separate calculation of its harmonic spectrum, by frozen waves, found no imaginary mode at its own wavevectors.", "The remaining notes are on the crystal's structure and ground state.", "The crystal's relaxation began in space group P3_121 with 18 atoms in the primitive cell, and ended within 0.03 Å of the higher symmetry of space group P6_422.", "The crystal lies 28 meV per atom above another structure of this formula, a measured one (COD 9001651) in space group P2_1/c."]}, "run_times": {"this_property": ["Drawing of randomly displaced supercells: 2 s on 4 vCPUs (AMD EPYC).", "Our DFT code, r²SCAN single point, 64 runs: from 7 s (72 atoms, 4 k-points) to 20 s (90 atoms, 2×2×2 k-mesh) on 16 vCPUs, summing to 11 min.", "Our DFT code, r²SCAN single point, 18 runs: from 12 s (54 atoms, 2 k-points) to 19 s (54 atoms, 4 k-points) on 4 vCPUs (AMD EPYC), summing to 5.0 min.", "Our DFT code, r²SCAN DFPT permittivity and Born charges with their ground state (18 atoms, 48 k-points): 68 s on 16 vCPUs (AMD EPYC).", "phono3py and FourPhonon, phonon Boltzmann transport with three-phonon scattering and randomly sampled four-phonon processes, after a fit of force constants to given forces (18 atoms, 441 three-phonon q-points): 2.0 min on 16 vCPUs (Intel Xeon).", "Together these used 4.2 vCPU-hours."]}}